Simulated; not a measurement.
{"property": "local vibrational modes of a defect", "host": "bulk hexagonal BN", "formula": "BN", "defect": "a vacancy of N paired with an interstitial H", "symbol": "v_N–H_i", "charge": "0", "space_group_of_the_host": "P6_3/mmc", "series": ["Local modes of an interstitial H paired with another defect, in bulk hexagonal BN", "Local modes of v_N–H_i in bulk hexagonal BN, by charge", "Local modes of v_N–H_i(0) across hosts"], "method": "Every value is calculated by DFT, and not measured, in the plane-wave PAW program VASP 6.6.1, and is in the meta-GGA r²SCAN unless it's under another method's name. The cell has 96 sites, on the measured lattice (Wyckoff, Crystal Structures, volume 1, 1963), with one mean-value k-point, a cutoff of 500 eV and the PAW files B_GW, H_GW and N_GW_new. Each run began with a rough one in PBEsol. The form and spin that it starts from were the lowest at this charge in HSE06, in a search of many sites, shapes and spins in our DFT code, on an earlier build, in which this charge is stable for some Fermi levels. That leaves out states whose carrier spreads into the host's bands. Such a search misses a lower form in about 4% of cases. r²SCAN relaxed that start, and moved the light atom (H#1) by ±0.02 Å along three axes. The other force constants began as the perfect supercell's in r²SCAN, with guessed springs for new bonds. Those that a local mode needs were then calculated, by further moves along it, until at least 95% of it lay along calculated moves. That analysis is by our own code. To compare methods, the screened hybrid HSE06 and the GGAs PBEsol and RPBE were each set to relax the defect in that cell, and to move it there along the highest of those modes, up to three (only the highest of a degenerate set), allowing for a small change in their shape. All keep that one lattice. Each method's own would change its values. A stretch's anharmonic levels solve Schrödinger's equation on r²SCAN's curve along that mode alone. That leaves out its coupling to bends, rotation and the neighbours' own motion, which matters most for H between two atoms or in a strong hydrogen bond. There is no dispersion term, spin–orbit coupling, temperature or zero-point expansion of the lattice.", "lab_check": "For modes of H, r²SCAN passed a check against 43 measured lines, mostly stretches, in Si, Ge, III–V and II–VI compounds and oxides. Taking the anharmonic fundamental where one is given, it was 3.3% off on average and 12% at worst, and its changes between defects in one host were 15% off, with the right sign in all 61 that were over 3%. Ten of those stretches have only a harmonic value, which was 5% too high on average. With the same anharmonic shifts, HSE06 was about 4% off (mostly too high), PBEsol 6% (mostly too low) and RPBE 3%. Over both H and heavier atoms, 45 isotope shifts were 4.6% off. Most of the measured lines were read in abstracts, reviews and tables, and no mode in a gap of the host's bands was among them.", "known_error": "In 95 defects in oxides, nitrides and other crystals with wide gaps, a cell of about twice this size changed local modes by 0.5% on average and 2.6% at most, but for one that relaxed otherwise. A 2×2×2 k-mesh changed those of about 120 defects by 0.2% on average and 3% at most. Harder PAW files at 950 eV changed 115 defects' modes by 0.5% on average and 7% at most. Moving every atom changed three defects' by at most 0.2%. A mode near a band's edge can count as local in one cell and not in another, and one can be missed if it's weakly localised, above all in a gap, or if it lies mostly on a displaced neighbour. Under 1,000 cm⁻¹ HSE06's values, which come from its forces, are now and then rough. ", "definitions": "A local mode here lies outside the perfect crystal's phonon bands (over 1% above their top, or in a gap and 2.5% clear of them), and has at least 30% of its kinetic energy on the light atoms and their neighbours. The defect's other atoms may have modes of their own, which are given apart, and only where they were calculated and lie over 2% above the bands. The point group is that of the atoms within about 3 Å of the defect, to 0.05 Å. Modes that it makes degenerate are given as one, at their mean, since the cell's shape and its k-points can split them, and can lower the point group too. Wavenumbers are harmonic unless they're called anharmonic, and are for each element's commonest isotope. Whether a mode shows in infrared absorption or Raman scattering isn't calculated. A light atom's force constants and own wavenumbers are with every other atom held, along its three principal axes, and aren't lines of a spectrum. Its quartiles are those of the wavenumbers among which its kinetic energy along that axis is shared once all atoms move. Inside the host's bands these are rough, since they rest mostly on the perfect crystal's force constants, and are no sharp lines. A small v is a vacancy.", "structure_in_r²SCAN": {"shape": "One H lies between the sites, with 1 B at 1.18 Å. A 3-fold site of N is empty, 1.49 Å from the H.", "point_group": "Cs", "atoms_Å": {"H#1": "0.000 0.000 0.000", "B#2": "0.729 0.430 -0.821"}, "largest_force_left_eV/Å": 0.003}, "electrons_in_r²SCAN": {"net_spin_μB": 0, "least_gap_within_one_spin_at_the_k_point_eV": 3.97, "energies_of_other_net_spins_above_it_unrelaxed_eV": {"2 μB": 3.33}}, "top_of_the_host's_phonon_bands_in_r²SCAN": "1541 cm⁻¹, from the force constants of a perfect cell of 168 sites. Those lack the long-range field of the longest longitudinal optical waves, which may lie higher, or in a gap. Without that field a gap among the optical bands can also close, and a mode in it then isn't listed.", "local_modes": [{"r²SCAN_wavenumber_cm⁻¹": 2679, "degeneracy": 1, "lies": "74% above the host's phonon bands", "motion": "It mainly stretches B#2–H#1.", "shares_of_its_kinetic_energy": {"H#1": 0.92, "B#2": 0.08}, "moves_for_a_longest_of_1": {"H#1": "-0.61 -0.36 0.70", "B#2": "0.06 0.03 -0.06"}, "changes_of_bonds_with_those_moves": {"H#1–B#2": 1.09}, "direction_of_H#1's_move": "45° from the c axis", "isotopes_in_r²SCAN": [{"change": "D in place of H at H#1", "wavenumber_cm⁻¹": 1979, "shift_cm⁻¹": -700.6, "ratio_of_H's_to_D's": 1.354}, {"change": "¹⁰B in place of ¹¹B at B#2", "wavenumber_cm⁻¹": 2690, "shift_cm⁻¹": 10.8}], "anharmonic_in_r²SCAN": {"fundamental_cm⁻¹": 2584, "change_from_the_harmonic_%": -3.6, "first_overtone_cm⁻¹": 5072, "fundamental_with_D_cm⁻¹": 1927, "ratio_of_H's_to_D's": 1.341, "change_in_B#2–H#1_in_Å_and_energy_in_eV": ["-0.297 1.872", "-0.148 0.349", "0.000 0.000", "0.148 0.211", "0.297 0.671", "0.445 1.218"]}, "by_method_cm⁻¹": {"r²SCAN": 2679, "HSE06": 2701, "PBEsol": 2548, "RPBE": 2634}, "methods'_range_as_%_of_their_mean": 5.8}], "light_atoms_in_r²SCAN": [{"atom": "H#1", "neighbours_Å": {"B#2": 1.179}, "principal_axes": [{"axis": "-0.62 -0.36 0.70", "force_constant_eV/Å²": 24.6, "own_wavenumber_cm⁻¹": 2578, "quartiles_cm⁻¹": [2680, 2680, 2680]}, {"axis": "-0.50 0.86 0.00", "force_constant_eV/Å²": 4.05, "own_wavenumber_cm⁻¹": 1045, "quartiles_cm⁻¹": [960, 1050, 1100]}, {"axis": "-0.60 -0.35 -0.71", "force_constant_eV/Å²": 3.47, "own_wavenumber_cm⁻¹": 967, "quartiles_cm⁻¹": [970, 1010, 1010]}], "harmonic_zero_point_energy_saved_by_D_meV": 81}], "bonds_by_method_Å": {"H#1–B#2": {"r²SCAN": 1.179, "HSE06": 1.179, "PBEsol": 1.2, "RPBE": 1.185}}, "host_crystal": {"primitive_cell_Å": ["2.5040 0.0000 0.0000", "-1.2520 2.1685 0.0000", "0.0000 0.0000 6.6610"], "supercell_matrices": {"96 sites": [[3, 0, 1], [-3, 0, 1], [-2, -4, -1]]}}, "run_times": ["r²SCAN relaxation, force constants and local modes, in VASP, in the small cell (96 atoms): 1,270 s on 16 vCPUs (AMD EPYC).", "HSE06 relaxation and displacements, in VASP, in the small cell (96 atoms): 1,598 s on 16 vCPUs (AMD EPYC).", "PBEsol relaxation and displacements, in VASP, in the small cell (96 atoms): 259 s on 16 vCPUs (AMD EPYC).", "RPBE relaxation and displacements, in VASP, in the small cell (96 atoms): 199 s on 16 vCPUs (AMD EPYC).", "r²SCAN single point at another spin, in VASP, in the small cell (96 atoms): 112 s on 16 vCPUs (Intel Xeon)."]}